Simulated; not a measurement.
{"material": "amorphous SiO₂/largely crystalline HfO₂ with an oxide layer of 50% Ca and 50% Sc", "family": "dipole layers between amorphous silica and largely crystalline hafnia", "design": {"dopant": "Sc", "codopant": "Ca", "share": 50}, "added_cations_1e14_per_cm2": {"Ca": 3.63, "Sc": 3.63}, "method": "Learned potentials made this structure. NEP89 quenched the two films, and PET-MAD relaxed them, and then, with every mass set to 25 u, melted the middle of the stack at 5000 K, held it at 3200 K for 4.5 ps, cooled it to 1400 K in 9 ps and then to 100 K, and relaxed it. r²SCAN at 500 eV (PAW, Γ point, dipole correction) then relaxed it for up to 12 steps, towards 0.12 eV/Å. Atoms tagged 0 stayed where the potentials put them, and those tagged 2 moved as one body. The undoped stacks' and crystalline oxides' values were calculated beforehand in the DFT code, with the same PAW files. A threshold shift is the vacuum step of a blank, which is the same stack with a layer of HfO₂, less this stack's.", "check_against_measurements": "This method missed its check: for six elements, differences between mean shifts were 0.32 V off, where 0.25 was allowed and predicting no change gives 0.44. That supports a large change's direction, and not its size. The other quantities are unchecked. No measured shift was compared for Ca. Measured with Sc alone, in other stacks: −0.05 V for a whole film of its oxide, with fixed charge taken out (Adachi et al., ECS Transactions 11(4), 157, 2007).", "limits": "There is no silicon channel, gate metal or fixed charge, and the layer was put at the interface by hand. The potentials have no explicit long-range electrostatics. PET-MAD's energies favour large dipoles more than r²SCAN's do, so it probably exaggerates differences between layers. The slab's free faces can set its gap. The melt's height is fixed by an assumed volume for each oxide, which the added thickness mostly repeats.", "note": "This is one small glass. Its step scatters from glass to glass by 0.6 to 1.2 V, depending on the layer, so only the mean of many is a prediction. A state's shares are as the DFT code divides it among the atoms, and another division would give other shares.", "zero_of_the_shifts": "The blank only adds HfO₂ to HfO₂, which should shift nothing, yet its vacuum step lies 0.26 ± 0.05 V from that of the stack with no layer, for an unknown cause. So the zero of these shifts is unsure by about that much, and those from the blank were mostly more negative than the measured ones.", "threshold_shift_of_all_cells_V": {"mean": -0.496, "standard_error": 0.076, "cells": 128, "mean_from_the_stack_with_no_layer": -0.231}, "r2SCAN": {"vacuum_step_hafnia_less_silica_eV": -0.979, "slab_gap_eV": 4.282, "highest_filled_state_shares": {"Si": 0.0, "O": 0.95, "Hf": 0.04, "Sc": 0.0, "Ca": 0.0}, "lowest_empty_state_shares": {"Si": 0.02, "O": 0.38, "Hf": 0.09, "Sc": 0.48, "Ca": 0.03}, "threshold_shift_V": 0.127, "largest_force_left_eV_per_angstrom": 0.108, "dopants": {"Ca": {"effective_coordination_number": 4.73, "oxygen_bond_angstrom": 2.319, "share_of_its_oxygens_on_Si": 0.44, "share_of_its_oxygens_on_Hf": 0.62}, "Sc": {"effective_coordination_number": 4.65, "oxygen_bond_angstrom": 2.056, "share_of_its_oxygens_on_Si": 0.5, "share_of_its_oxygens_on_Hf": 0.56}}, "Si_O_Si_bridges": 40, "oxygens_on_one_Si": 16, "O_O_bonds": 0}, "structure_from_the_learned_potentials": {"cell_angstrom": [10.5, 10.5, 29.0], "elements": "Si O Si O O O O O O Si O O O O Si Si O Si O Si O O O O Si O Si Si O O Si O O Si Si Si O O O Si O Si O O O Si Si Si Si O O O O O O O O O O O Si Si O O Si O O Si O O O O O O O Hf Hf O O Hf O O O Hf O O Hf O Hf O O Hf O Hf O O Hf Hf O O Hf O O Hf O O O O Hf Hf Hf O O O O O Hf O Hf O O O O O O O O Hf Hf O O O Hf Hf Hf O O O O O O Hf Hf O O O O O Sc Ca Ca Sc O Ca O O Sc Sc Ca O O O", "tags": "000101000011010100011110011110011111011001010010000110010001110111100011112121111121212121212111112212112121222211122122222112111221221212221222111111111111111111", "positions_angstrom": [[9.522, 5.212, 6.634], [1.116, 10.161, 7.845], [8.882, 2.516, 6.628], [3.022, 0.333, 14.151], [2.77, 6.05, 5.802], [8.322, 5.671, 15.962], [8.828, 3.955, 5.851], [6.67, 3.954, 9.201], [2.35, 8.626, 5.92], [1.227, 9.735, 6.255], [8.71, 5.698, 12.991], [5.085, 8.015, 15.021], [7.623, 1.512, 6.361], [4.196, 8.333, 10.225], [9.323, 7.994, 6.574], [3.401, 4.439, 9.376], [2.025, 3.406, 5.54], [4.542, 7.228, 9.085], [2.175, 1.933, 7.59], [2.996, 1.899, 13.831], [8.352, 2.736, 12.757], [1.085, 1.88, 9.901], [2.518, 2.218, 12.281], [5.944, 7.46, 8.266], [6.15, 8.318, 6.886], [6.087, 2.213, 11.115], [9.214, 7.174, 12.582], [10.368, 8.148, 9.675], [2.716, 10.497, 9.663], [8.635, 5.38, 8.002], [1.447, 2.0, 6.133], [7.53, 9.933, 10.937], [8.941, 1.542, 10.489], [7.817, 9.771, 12.533], [9.197, 2.87, 11.373], [1.579, 2.856, 11.121], [1.71, 0.561, 5.412], [4.226, 3.082, 9.577], [2.611, 9.179, 12.049], [3.375, 7.465, 6.37], [9.518, 6.581, 5.792], [0.682, 2.191, 15.691], [7.717, 8.217, 6.467], [4.32, 5.744, 9.714], [3.365, 7.484, 7.996], [2.111, 4.739, 6.516], [2.703, 9.055, 10.456], [8.258, 4.146, 8.977], [6.875, 0.624, 7.527], [3.033, 4.495, 7.811], [9.944, 7.774, 8.08], [9.874, 3.093, 15.251], [0.198, 3.116, 11.921], [5.924, 9.937, 6.979], [8.842, 2.826, 8.226], [9.961, 9.706, 9.963], [4.935, 7.755, 5.915], [0.576, 4.932, 7.014], [10.242, 9.147, 5.886], [1.477, 8.103, 9.881], [8.609, 0.078, 9.91], [5.769, 2.672, 9.626], [5.98, 1.523, 8.519], [9.69, 7.34, 10.972], [8.33, 9.666, 17.1], [8.894, 4.171, 10.455], [10.318, 7.652, 13.704], [1.67, 0.915, 8.743], [10.326, 1.927, 6.256], [8.086, 10.448, 8.372], [2.172, 4.222, 10.438], [7.87, 8.172, 12.8], [2.086, 2.671, 15.012], [8.404, 9.009, 20.016], [1.432, 4.734, 23.583], [1.523, 10.2, 17.671], [8.437, 6.179, 22.053], [7.154, 2.848, 14.803], [6.648, 6.804, 17.938], [10.067, 8.106, 19.529], [9.99, 4.194, 18.258], [1.374, 1.139, 19.825], [6.68, 2.343, 21.577], [10.387, 2.437, 19.338], [1.425, 2.29, 23.52], [8.356, 8.341, 16.145], [3.18, 3.586, 23.159], [1.445, 6.491, 19.863], [6.682, 3.593, 23.164], [3.184, 1.088, 17.887], [4.935, 9.985, 23.58], [3.147, 2.558, 19.366], [10.179, 7.586, 21.562], [3.208, 7.889, 19.481], [1.487, 3.7, 19.649], [1.428, 9.011, 19.311], [4.917, 10.482, 18.234], [8.748, 1.346, 14.551], [6.685, 10.313, 21.766], [8.438, 9.991, 23.578], [6.556, 2.485, 19.385], [3.185, 5.057, 21.768], [3.223, 4.015, 17.835], [6.756, 8.031, 19.565], [10.181, 10.312, 21.756], [5.28, 5.382, 16.298], [3.18, 2.336, 21.572], [10.028, 6.904, 17.925], [4.935, 0.928, 22.058], [10.185, 8.84, 23.146], [1.432, 0.924, 22.045], [10.174, 2.34, 21.566], [3.397, 9.128, 17.682], [6.946, 4.18, 18.352], [8.4, 6.416, 19.895], [8.433, 2.298, 23.529], [4.935, 6.176, 22.056], [4.5, 2.514, 13.951], [3.186, 8.838, 23.15], [6.695, 7.591, 21.571], [3.188, 7.584, 21.567], [3.187, 10.309, 21.759], [4.929, 4.737, 23.588], [1.25, 5.984, 16.274], [4.959, 9.028, 19.691], [1.434, 7.543, 23.515], [4.929, 1.131, 19.931], [1.487, 5.268, 18.176], [8.466, 5.494, 18.036], [8.444, 7.547, 23.528], [6.684, 5.064, 21.774], [3.273, 6.504, 18.054], [8.433, 0.932, 22.051], [1.434, 6.171, 22.049], [4.974, 5.25, 18.33], [4.928, 2.294, 23.533], [4.869, 3.68, 19.692], [4.94, 7.544, 23.526], [8.434, 4.741, 23.584], [10.184, 5.058, 21.764], [4.964, 6.504, 19.957], [6.69, 8.841, 23.156], [10.18, 3.587, 23.155], [1.436, 9.985, 23.57], [5.919, 1.671, 17.656], [0.212, 0.846, 14.916], [6.658, 0.149, 13.328], [8.203, 0.49, 16.183], [6.528, 7.021, 15.889], [5.195, 3.118, 16.026], [3.134, 7.413, 16.024], [10.325, 7.391, 15.866], [6.88, 9.562, 17.947], [4.544, 9.384, 13.332], [1.222, 8.908, 16.085], [9.183, 10.455, 13.08], [8.529, 4.393, 14.438], [6.241, 2.169, 13.011], [0.982, 9.684, 13.586], [9.782, 9.714, 17.932], [0.673, 1.799, 17.291], [8.472, 1.792, 19.692]]}, "structure_after_r2SCAN": {"cell_angstrom": [10.5, 10.5, 29.0], "elements": "Si O Si O O O O O O Si O O O O Si Si O Si O Si O O O O Si O Si Si O O Si O O Si Si Si O O O Si O Si O O O Si Si Si Si O O O O O O O O O O O Si Si O O Si O O Si O O O O O O O Hf Hf O O Hf O O O Hf O O Hf O Hf O O Hf O Hf O O Hf Hf O O Hf O O Hf O O O O Hf Hf Hf O O O O O Hf O Hf O O O O O O O O Hf Hf O O O Hf Hf Hf O O O O O O Hf Hf O O O O O Sc Ca Ca Sc O Ca O O Sc Sc Ca O O O", "tags": "000101000011010100011110011110011111011001010010000110010001110111100011112121111121212121212111112212112121222211122122222112111221221212221222111111111111111111", "positions_angstrom": [[9.522, 5.212, 6.634], [1.116, 10.161, 7.845], [8.882, 2.516, 6.628], [3.043, 0.422, 14.081], [2.77, 6.05, 5.802], [8.358, 5.856, 15.731], [8.828, 3.955, 5.851], [6.67, 3.954, 9.201], [2.35, 8.626, 5.92], [1.227, 9.735, 6.255], [8.608, 5.736, 12.802], [5.091, 8.166, 14.796], [7.623, 1.512, 6.361], [4.194, 8.348, 10.208], [9.323, 7.994, 6.574], [3.4, 4.451, 9.371], [2.025, 3.406, 5.54], [4.542, 7.228, 9.085], [2.175, 1.933, 7.59], [3.012, 1.971, 13.711], [8.337, 2.784, 12.664], [1.063, 1.892, 9.868], [2.558, 2.212, 12.151], [5.944, 7.46, 8.266], [6.15, 8.318, 6.886], [6.09, 2.173, 11.072], [9.152, 7.204, 12.454], [10.369, 8.176, 9.644], [2.727, 10.51, 9.648], [8.635, 5.38, 8.002], [1.447, 2.0, 6.133], [7.53, 9.959, 10.902], [8.959, 1.562, 10.45], [7.818, 9.817, 12.497], [9.225, 2.89, 11.319], [1.574, 2.877, 11.065], [1.71, 0.561, 5.412], [4.22, 3.095, 9.573], [2.594, 9.2, 12.01], [3.375, 7.465, 6.37], [9.518, 6.581, 5.792], [0.702, 2.359, 15.498], [7.717, 8.217, 6.467], [4.319, 5.752, 9.721], [3.365, 7.484, 7.996], [2.111, 4.739, 6.516], [2.695, 9.061, 10.426], [8.258, 4.146, 8.977], [6.875, 0.624, 7.527], [3.033, 4.495, 7.811], [9.944, 7.774, 8.08], [9.894, 3.237, 15.056], [0.214, 3.11, 11.904], [5.924, 9.937, 6.979], [8.842, 2.826, 8.226], [9.992, 9.74, 9.948], [4.935, 7.755, 5.915], [0.576, 4.932, 7.014], [10.242, 9.147, 5.886], [1.476, 8.106, 9.857], [8.626, 0.092, 9.896], [5.762, 2.674, 9.611], [5.98, 1.523, 8.519], [9.617, 7.357, 10.859], [8.33, 9.804, 16.855], [8.946, 4.198, 10.418], [10.301, 7.673, 13.511], [1.67, 0.915, 8.743], [10.326, 1.927, 6.256], [8.086, 10.448, 8.372], [2.144, 4.255, 10.396], [7.834, 8.216, 12.748], [2.098, 2.826, 14.808], [8.395, 9.174, 19.698], [1.416, 4.934, 23.286], [1.526, 10.313, 17.334], [8.421, 6.379, 21.756], [7.146, 2.98, 14.687], [6.642, 6.945, 17.662], [10.072, 8.279, 19.238], [9.95, 4.331, 18.017], [1.38, 1.327, 19.566], [6.664, 2.543, 21.28], [10.369, 2.589, 19.072], [1.409, 2.49, 23.223], [8.362, 8.508, 15.871], [3.164, 3.786, 22.862], [1.424, 6.68, 19.581], [6.666, 3.793, 22.866], [3.162, 1.217, 17.592], [4.919, 10.184, 23.283], [3.129, 2.704, 19.069], [10.162, 7.786, 21.265], [3.194, 8.054, 19.179], [1.482, 3.868, 19.361], [1.435, 9.192, 19.003], [4.893, 10.623, 17.931], [8.793, 1.461, 14.399], [6.669, 10.513, 21.469], [8.422, 10.191, 23.28], [6.542, 2.629, 19.09], [3.169, 5.257, 21.471], [3.224, 4.15, 17.54], [6.739, 8.204, 19.273], [10.165, 10.512, 21.459], [5.265, 5.566, 16.017], [3.164, 2.536, 21.275], [10.036, 7.029, 17.667], [4.919, 1.127, 21.76], [10.169, 9.04, 22.849], [1.416, 1.124, 21.748], [10.157, 2.54, 21.269], [3.388, 9.248, 17.358], [6.931, 4.318, 18.053], [8.379, 6.591, 19.616], [8.417, 2.498, 23.232], [4.919, 6.375, 21.759], [4.5, 2.61, 13.813], [3.17, 9.038, 22.853], [6.679, 7.791, 21.274], [3.172, 7.784, 21.27], [3.171, 10.509, 21.462], [4.913, 4.936, 23.291], [1.227, 6.04, 16.001], [4.933, 9.2, 19.396], [1.418, 7.743, 23.218], [4.909, 1.297, 19.628], [1.466, 5.411, 17.923], [8.452, 5.641, 17.799], [8.428, 7.747, 23.231], [6.668, 5.264, 21.477], [3.241, 6.637, 17.779], [8.416, 1.131, 21.754], [1.418, 6.37, 21.752], [4.967, 5.414, 18.064], [4.912, 2.493, 23.236], [4.861, 3.843, 19.397], [4.924, 7.744, 23.229], [8.418, 4.941, 23.287], [10.167, 5.257, 21.466], [4.952, 6.684, 19.659], [6.674, 9.041, 22.859], [10.164, 3.787, 22.858], [1.42, 10.184, 23.273], [5.905, 1.8, 17.371], [0.256, 0.978, 14.765], [6.684, 0.225, 13.282], [8.205, 0.679, 16.029], [6.55, 7.184, 15.62], [5.147, 3.301, 15.849], [3.142, 7.45, 15.717], [10.299, 7.444, 15.624], [6.859, 9.687, 17.657], [4.556, 9.509, 13.159], [1.21, 8.965, 15.793], [9.201, 10.497, 12.997], [8.494, 4.49, 14.298], [6.249, 2.234, 12.955], [0.978, 9.735, 13.503], [9.801, 9.844, 17.648], [0.68, 1.965, 17.084], [8.45, 1.934, 19.427]]}, "run_times": ["melt and quench of 2 cells with the learned potential PET-MAD, 64 runs (162 atoms): 2,606 to 8,072 s each on 4 vCPUs (AMD EPYC, Intel Xeon).", "r²SCAN relaxation, 128 runs (162 atoms): 84 to 991 s each on 16 vCPUs (AMD EPYC, Intel Xeon).", "HSE06 single point, 4 runs (162 atoms): 425 to 813 s each on 16 vCPUs (AMD EPYC, Intel Xeon)."]}